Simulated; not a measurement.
{"formula": "Hf15SiO32", "space_group": "P1", "property": "relaxed structure and formation energy", "method": {"name": "r²SCAN", "program": "dft", "known_error": "On oxides and halides in our tests, it missed measured formation enthalpies by 0.07 eV per atom and volumes by 1% on average. Its competing phases and elements may have used any of our builds. Put on one zero, their energies agreed within 0.13 meV per atom in nine of ten, but about one magnetic run in fifty ended in another state."}, "notes": ["A learned potential took the relaxation's first steps, and DFT finished it. No distortion of lower symmetry was looked for, except any that an order of spins or orbitals brings, so the crystal may be unstable against one.", "The values with spin–orbit coupling rest on a further run, with no atom moved. All the others leave it out.", "The hull is built from a list of measured and predicted phases of these elements, in the same method. Most of those were relaxed by a learned potential and then loosely by DFT, which in a few left the potential's cell as it was.", "In our tests the cohesive energies of 22 transition metals missed by 0.4 eV per atom on average, and a compound carries its elements' errors in proportion.", "A label such as Hf1 counts that element's sites, in the structure's order.", "The formation energy is relative to hcp Hf, diamond Si and O₂ molecules.", "Our list of phases has no other structure of this formula, so none was compared.", "The gap in r²SCAN is typically 20 to 30% too narrow, by our tests."], "caution": "Some of these results are doubtful; see the notes after them.", "structure": {"cell": {"a": 6.956, "b": 7.61, "c": 10.207, "alpha": 87.2, "beta": 88.78, "gamma": 87.36}, "sites": [["Hf", "1a", 0, 0, 0], ["Hf", "1a", 0.0007, 0.0072, 0.513], ["Hf", "1a", 0.2418, 0.3102, 0.8055], ["Hf", "1a", 0.2432, 0.7667, 0.2504], ["Hf", "1a", 0.2448, 0.3096, 0.3071], ["Hf", "1a", 0.4885, 0.0546, 0.0388], ["Hf", "1a", 0.4917, 0.0534, 0.5418], ["Hf", "1a", 0.4909, 0.5608, 0.0075], ["Hf", "1a", 0.4955, 0.5685, 0.5143], ["Hf", "1a", 0.7413, 0.2654, 0.774], ["Hf", "1a", 0.7424, 0.2628, 0.2765], ["Hf", "1a", 0.7421, 0.7934, 0.7641], ["Hf", "1a", 0.7422, 0.8058, 0.2741], ["Hf", "1a", 0.9669, 0.5019, 0.0423], ["Hf", "1a", 0.9728, 0.5139, 0.5413], ["Si", "1a", 0.2439, 0.7758, 0.7554], ["O", "1a", 0.0158, 0.8441, 0.3612], ["O", "1a", 0.0183, 0.3112, 0.1845], ["O", "1a", 0.0246, 0.3107, 0.6784], ["O", "1a", 0.0479, 0.8159, 0.8495], ["O", "1a", 0.2164, 0.5026, 0.9322], ["O", "1a", 0.2155, 0.5283, 0.4219], ["O", "1a", 0.2164, 0.9823, 0.1335], ["O", "1a", 0.2327, 0.9478, 0.6485], ["O", "1a", 0.2649, 0.5872, 0.6749], ["O", "1a", 0.2636, 0.082, 0.4213], ["O", "1a", 0.2642, 0.0824, 0.9083], ["O", "1a", 0.293, 0.5358, 0.1679], ["O", "1a", 0.4368, 0.7605, 0.8508], ["O", "1a", 0.4577, 0.2373, 0.68], ["O", "1a", 0.4641, 0.2093, 0.1922], ["O", "1a", 0.4672, 0.767, 0.3688], ["O", "1a", 0.5246, 0.326, 0.4211], ["O", "1a", 0.5305, 0.3136, 0.922], ["O", "1a", 0.5326, 0.798, 0.1174], ["O", "1a", 0.5595, 0.8021, 0.6087], ["O", "1a", 0.6979, 0.4727, 0.1433], ["O", "1a", 0.7053, 0.4877, 0.6531], ["O", "1a", 0.7108, 0.0166, 0.3986], ["O", "1a", 0.7177, 0.9958, 0.8973], ["O", "1a", 0.7629, 0.5907, 0.9049], ["O", "1a", 0.7705, 0.5846, 0.4021], ["O", "1a", 0.7766, 0.0612, 0.6512], ["O", "1a", 0.7826, 0.0518, 0.1466], ["O", "1a", 0.9383, 0.7572, 0.6116], ["O", "1a", 0.9473, 0.2617, 0.9241], ["O", "1a", 0.9539, 0.2685, 0.4278], ["O", "1a", 0.9615, 0.7415, 0.1253]], "relaxed_in": "r²SCAN", "before_relaxation": {"source": "a calculated one from the Open Quantum Materials Database", "space_group": "P1", "cell": {"a": 6.916, "b": 7.591, "c": 10.181, "alpha": 87.2, "beta": 88.83, "gamma": 87.51}, "sites": [["Hf", "1a", 0, 0, 0], ["Hf", "1a", 0.0001, 0.0083, 0.5124], ["Hf", "1a", 0.241, 0.309, 0.8054], ["Hf", "1a", 0.2434, 0.7672, 0.2493], ["Hf", "1a", 0.2438, 0.3094, 0.307], ["Hf", "1a", 0.4889, 0.0556, 0.039], ["Hf", "1a", 0.4921, 0.0553, 0.5415], ["Hf", "1a", 0.4919, 0.5612, 0.0067], ["Hf", "1a", 0.4966, 0.5689, 0.5134], ["Hf", "1a", 0.7414, 0.2665, 0.774], ["Hf", "1a", 0.7423, 0.2642, 0.2761], ["Hf", "1a", 0.7426, 0.7929, 0.7642], ["Hf", "1a", 0.7427, 0.8055, 0.2733], ["Hf", "1a", 0.9704, 0.5023, 0.0429], ["Hf", "1a", 0.9749, 0.5145, 0.5413], ["Si", "1a", 0.2438, 0.776, 0.7544], ["O", "1a", 0.0155, 0.8431, 0.3608], ["O", "1a", 0.018, 0.3077, 0.1828], ["O", "1a", 0.0248, 0.3082, 0.6763], ["O", "1a", 0.0459, 0.816, 0.8495], ["O", "1a", 0.2172, 0.5056, 0.9288], ["O", "1a", 0.2169, 0.5305, 0.4195], ["O", "1a", 0.2167, 0.986, 0.1347], ["O", "1a", 0.2331, 0.9513, 0.6483], ["O", "1a", 0.2632, 0.5858, 0.6722], ["O", "1a", 0.2635, 0.0801, 0.4194], ["O", "1a", 0.2646, 0.0795, 0.9072], ["O", "1a", 0.2872, 0.5353, 0.1649], ["O", "1a", 0.4395, 0.7603, 0.8503], ["O", "1a", 0.4584, 0.24, 0.6795], ["O", "1a", 0.4648, 0.2126, 0.1918], ["O", "1a", 0.4686, 0.7682, 0.3681], ["O", "1a", 0.5243, 0.3247, 0.4222], ["O", "1a", 0.5305, 0.3126, 0.9231], ["O", "1a", 0.5309, 0.7974, 0.1166], ["O", "1a", 0.5582, 0.8023, 0.6082], ["O", "1a", 0.699, 0.4767, 0.1447], ["O", "1a", 0.7068, 0.4905, 0.6539], ["O", "1a", 0.7125, 0.0173, 0.3986], ["O", "1a", 0.7179, 0.9961, 0.8974], ["O", "1a", 0.7644, 0.5886, 0.9047], ["O", "1a", 0.771, 0.5834, 0.4015], ["O", "1a", 0.7756, 0.0616, 0.6511], ["O", "1a", 0.7808, 0.0522, 0.1463], ["O", "1a", 0.9395, 0.7591, 0.611], ["O", "1a", 0.9492, 0.2629, 0.9236], ["O", "1a", 0.9561, 0.2708, 0.4268], ["O", "1a", 0.9618, 0.7445, 0.1236]]}}, "values": {"formation_energy_eV_per_atom": -3.695, "energy_above_hull_meV_per_atom": 63, "cohesive_energy_eV_per_atom": 7.67, "band_gap_eV": 4.89, "density_g_per_cm3": 9.91, "volume_Å3_per_atom": 11.23, "magnetic_order": "none", "formation_energy_with_spin_orbit_eV_per_atom": -3.69, "band_gap_with_spin_orbit_eV": 4.87, "dimensions_of_bonding": 3, "is_polar": true, "nearest_neighbours_Å": {"Si–O": 1.66, "Hf–O": 1.98}, "neighbours": {"Hf1, Hf2, Hf5, Hf6, Hf7, Hf8, Hf9, Hf10 and Hf13": "7 O at 2.00 to 2.38 Å [more O from 2.88 Å]", "Hf3 and Hf4": "7 O (4 at 1.98 to 2.03 and 3 at 2.36 to 2.47 Å) [more O from 3.04 Å]", "Hf11 and Hf12": "8 O (7 at 2.05 to 2.33 and 1 at 2.66 to 2.84 Å)", "Hf14 and Hf15": "7 O (6 at 2.02 to 2.26 and 1 at 2.57 to 2.66 Å) [1 more O at 3.06 to 3.08 Å]", "Si": "4 O at 1.66 to 1.69 Å [SiO₄ tetrahedron, angles 101 to 119°]", "O1, O2, O5, O7, O10, O11, O15, O16, O20 and O29": "3 Hf at 1.98 to 2.20 Å", "O3, O14, O21 and O25": "3 Hf at 2.01 to 2.23 Å", "O4, O8 and O13": "1 Si at 1.66 to 1.68 Å and 2 Hf at 2.14 to 2.33 Å", "O6, O18, O19, O24, O28, O30, O31 and O32": "4 Hf at 2.05 to 2.47 Å", "O9": "1 Si at 1.69 Å and 3 Hf (1 at 2.27, 1 at 2.45 and 1 at 2.57 Å)", "O12 and O22": "4 Hf (3 at 2.00 to 2.21 and 1 at 2.66 Å)", "O17": "4 Hf at 2.12 to 2.38 Å", "O23 and O27": "4 Hf at 2.05 to 2.35 Å", "O26": "4 Hf (3 at 2.06 to 2.21 and 1 at 2.84 Å)"}, "shortest_distances_of_other_pairs_Å": {"Hf–Hf": 3.34, "Hf–Si": 3.4}, "lowest_mixture_of_other_formulas": [{"formula": "HfO2", "space_group": "P2_1/c", "share_of_atoms": 0.875, "formation_energy_eV_per_atom": -3.802, "structure_is_from": "the Materials Project"}, {"formula": "HfSiO4", "space_group": "I4_1/amd", "share_of_atoms": 0.125, "formation_energy_eV_per_atom": -3.451, "structure_is_from": "the Materials Project"}], "energy_above_that_mixture_meV_per_atom": 63}, "notes_on_the_results": {"notes": ["Through its 7 to 8 O, each Hf shares edges with 5 to 9 Hf, and corners with 2 to 6 Hf and 0 to 2 Si. Through its 4 O, Si shares corners with 9 Hf.", "No moments survive from a start with parallel spins.", "Whether the band gap is direct is left open, since the calculated cell is nearly 2 copies of a smaller one, whose bands it folds together."]}, "run_times": {"relaxation_and_ground_state": ["The learned potential PET-MAD, first guess at the structure, which DFT may not use (48 atoms): 25 s on 4 vCPUs (AMD EPYC).", "r²SCAN single point, 3 runs (48 atoms): from 13 s (12 k-points) to 2.4 min (72 k-points) on 16 vCPUs (Intel Xeon), summing to 3.3 min.", "r²SCAN relaxation (48 atoms, 18 k-points, 5 steps): 55 s on 16 vCPUs (Intel Xeon).", "r²SCAN single point with band energies, 2 runs (48 atoms, 18 k-points): 54 s (bands at 29 k-points) and 2.1 min (bands at 73 k-points) on 16 vCPUs (Intel Xeon).", "r²SCAN+SOC single point with band energies (48 atoms, 12 k-points, bands at 11 k-points): 1.9 min on 16 vCPUs (Intel Xeon).", "Together these used 2.5 vCPU-hours."]}}